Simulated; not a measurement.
{"material": "Pnma Cr₃C(010) on Pnma IrSi(011)", "family": "joints between two conductors", "design": {"substrate": "IrSi", "film": "Cr3C", "fit": 1}, "method": "One abrupt interface between two stoichiometric slabs in vacuum, at 0 K, with the film strained to the substrate. Indices are on the axes of each space group's standard setting. Each crystal was relaxed beforehand in r²SCAN+rVV10 in VASP. The learned potential PET-MAD ranked its faces and endings, and with D3 chose the arrangement, and but for magnetic metals and some other magnets set the film's thinning and inner displacements and each slab's far face, which DFT holds as they are. r²SCAN+rVV10 in our DFT code (PAW, 480 eV, dipole correction) relaxed up to 6 Å on each side of the interface, and the same atoms of each slab alone, for up to three pairs of endings. The values are those of the pair with the highest work of separation less the cost of its two cuts, which is the potential's less what the bare slabs gain in DFT.", "check_against_measurements": {"summary": "The works were compared with published values for 30 pairs. The 6 pairs of solid elements, whose values rest on estimated surface energies, were 0.27 J/m² off (root mean square), but the 24 of a metal on a carbide, nitride or boride, mostly measured as liquid drops and then raised by 28% (the median by which the solid metals' calculated surface energies exceed their liquids' measured surface tensions), were 1.3 J/m² too high on average, and their differences hardly beat predicting none (1.15 against 1.26 J/m²). The work functions of 41 faces, nearly all of elements, were 0.31 eV off, and 0.11 eV too low on average. Works between other compounds, and the distance, are unchecked. About a fifth of the library was added after this comparison: most of its magnets, ordered alloys and semimetals, every crystal of over 24 atoms, and those with Pr, Nd or a noble gas.", "properties": {"work of separation": {"bar": "missed, with an error in a change of 1.18 J/m², against a bar of 0.45 and 1.44 for predicting no change", "least_change_taken_as_resolved": "1.45 J/m²"}, "contact potential": {"bar": "missed, with an error in a change of 0.41 eV, against a bar of 0.30 and 0.82 for predicting no change", "least_change_taken_as_resolved": "0.45 eV"}}}, "warnings": ["Nothing tests how far the two crystals would react in time, or whether this interface could be grown. Other faces, endings or oxygen contents can give very different values."], "substrate": {"formula": "IrSi", "space_group": "Pnma", "lattice_lengths_A": [5.529, 3.248, 6.244], "face": "(011)", "cells_in_the_ending": 1, "outer_planes_before_relaxing": "Si₂, Ir₄ at 0.9 Å, Si₂ at 1.8 Å, Si₂ at 2.9 Å", "on_the_relaxed_bare_face": "each element's outermost atom lies at a depth of 0.0 Å for Si and 0.6 Å for Ir", "bare_work_function_eV": 4.9}, "film": {"formula": "Cr3C", "space_group": "Pnma", "lattice_lengths_A": [5.187, 6.558, 4.47], "face": "(010)", "cells_in_the_ending": 1, "outer_planes_before_relaxing": "Cr₂, Cr₂ at 0.7 Å, Cr₂C₂ at 2.0 Å", "on_the_relaxed_bare_face": "each element's outermost atom lies at a depth of 0.0 Å for Cr and 1.9 Å for C", "note": "The lattice lengths are the unstrained crystal's, and the bare levels the strained film's.", "bare_work_function_eV": 4.72}, "fit": "5 cells of Cr₃C(010) on 3 of IrSi(011), with [101] along [01-1], in 116.7 Å² and 256 atoms; the film is strained by +4.0% and −3.2% in the plane and +0.4% along its normal", "values": {"work_of_separation_J_per_m2": 4.77, "shortest_distance_across_A": 2.22, "contact_potential_eV": -0.18}, "standard_errors": {}, "definitions": {"work_of_separation_J_per_m2": "The energy to part the interface into two relaxed slabs, with the film still strained.", "shortest_distance_across_A": "The shortest distance between an atom of the substrate and one of the film.", "contact_potential_eV": "The film's work function less the substrate's, on the bare faces that join."}, "search": ["the learned potential PET-MAD, with D3's dispersion, relaxed 48 placings of 3 pairs of endings, and has a work of separation of 4.78 J/m² for this one", "IrSi ends, before relaxing and in one cell of its face, in Si₂, Ir₄ at 0.9 Å, Si₂ at 1.8 Å, Si₂ at 2.9 Å", "Cr₃C ends, before relaxing and in one cell of its face, in Cr₂, Cr₂ at 0.7 Å, Cr₂C₂ at 2.0 Å"], "other_endings": ["in the same DFT with Cr₃C ending in Cr₂, Cr₂C₂ at 1.3 Å, Cr₂ at 2.6 Å, which ranks 0.57 J/m² behind: contact potential −0.66 eV and work of separation 4.51 J/m², with a bare work function of 4.24 eV for Cr₃C and Cr–Si nearest across (its joined cell's furthest atom, of Cr, moved 0.50 Å)"], "bonding": "shortest distance across 2.22 Å (Cr–Si, the film's atom first); contacts within 1.17 times their covalent radii and 0.7 Å of both atoms' shortest: Cr–Si 19.7 per nm² at 2.22–2.85 Å, Cr–Ir 26.6 per nm² at 2.46–3.18 Å", "structure": {"cell_A": [[0.0, 7.038, 0.0], [-16.587, 0.0, 0.0], [0.0, 0.0, 38.4]], "symbols": "Si Si Ir Ir Ir Ir Si Si Si Si Ir Ir Ir Ir Si Si Si Si Ir Ir Ir Ir Si Si Si Si Ir Ir Ir Ir Si Si Si Si Ir Ir Ir Ir Si Si Si Si Ir Ir Ir Ir Si Si Si Si Ir Ir Ir Ir Si Si Si Si Ir Ir Ir Ir Si Si Si Si Ir Ir Ir Ir Si Si Si Si Ir Ir Ir Ir Si Si Si Si Ir Ir Ir Ir Si Si Si Si Ir Ir Ir Ir Si Si Cr Cr C C Cr Cr Cr Cr Cr Cr C C Cr Cr Cr Cr Cr Cr C C Cr Cr Cr Cr Cr Cr C C Cr Cr Cr Cr Cr Cr C C Cr Cr Cr Cr Cr Cr C C Cr Cr Cr Cr Cr Cr C C Cr Cr Cr Cr Cr Cr C C Cr Cr Cr Cr Cr Cr C C Cr Cr Cr Cr Cr Cr C C Cr Cr Cr Cr Cr Cr C C Cr Cr Cr Cr Cr Cr C C Cr Cr Cr Cr Cr Cr C C Cr Cr Cr Cr Cr Cr C C Cr Cr Cr Cr Cr Cr C C Cr Cr Cr Cr Cr Cr C C Cr Cr Cr Cr Cr Cr C C Cr Cr Cr Cr Cr Cr C C Cr Cr Cr Cr Cr Cr C C Cr Cr Cr Cr Cr Cr C C Cr Cr Cr Cr", "substrate_atoms": 96, "positions_from_the_learned_potential_A": [[-9.27, 1.01, 7.61], [-10.08, 4.54, 7.61], [-8.27, 3.06, 8.24], [-5.55, 6.58, 8.24], [-8.37, 6.02, 8.46], [-10.98, 2.5, 8.45], [-7.25, 1.03, 9.11], [-6.58, 4.55, 9.12], [-9.33, 2.49, 10.26], [-10.03, 6.01, 10.26], [-8.3, 4.5, 11.06], [-5.53, 0.98, 11.06], [-8.28, 0.5, 11.24], [-11.08, 4.02, 11.25], [-7.3, 2.51, 12.07], [-6.52, 6.04, 12.07], [-9.28, 4.0, 13.14], [-10.01, 0.48, 13.12], [-8.29, 5.99, 13.99], [-5.52, 2.44, 13.94], [-8.26, 1.97, 14.15], [-11.05, 5.6, 14.19], [-7.33, 3.98, 15.01], [-6.48, 0.44, 15.02], [-9.29, 5.47, 16.07], [-9.98, 1.99, 15.94], [-8.27, 0.54, 16.74], [-5.66, 4.17, 16.77], [-8.43, 3.54, 17.35], [-11.01, 6.99, 16.92], [-7.44, 5.66, 17.88], [-6.48, 2.16, 17.55], [-3.74, 1.01, 7.61], [-4.55, 4.54, 7.61], [-2.74, 3.06, 8.24], [-0.02, 6.58, 8.24], [-2.84, 6.02, 8.46], [-5.45, 2.5, 8.45], [-1.72, 1.03, 9.11], [-1.05, 4.55, 9.12], [-3.8, 2.49, 10.26], [-4.5, 6.01, 10.26], [-2.77, 4.5, 11.06], [-16.59, 0.98, 11.06], [-2.75, 0.5, 11.24], [-5.55, 4.02, 11.25], [-1.78, 2.51, 12.07], [-0.99, 6.04, 12.07], [-3.78, 4.0, 13.14], [-4.51, 0.45, 13.13], [-2.76, 6.05, 13.95], [-16.57, 2.53, 13.98], [-2.75, 2.09, 14.2], [-5.54, 5.47, 14.14], [-1.72, 4.06, 15.0], [-1.0, 0.55, 14.91], [-3.87, 5.48, 16.01], [-4.52, 2.0, 16.03], [-2.75, 0.45, 16.61], [-0.06, 3.94, 16.95], [-2.86, 3.42, 17.09], [-5.51, 0.08, 17.37], [-1.91, 5.5, 17.72], [-0.98, 1.78, 17.59], [-14.8, 1.01, 7.61], [-15.61, 4.54, 7.61], [-13.8, 3.06, 8.24], [-11.08, 6.58, 8.24], [-13.9, 6.02, 8.46], [-16.51, 2.5, 8.45], [-12.78, 1.03, 9.11], [-12.11, 4.55, 9.12], [-14.85, 2.49, 10.26], [-15.56, 6.01, 10.26], [-13.83, 4.5, 11.06], [-11.06, 0.98, 11.06], [-13.81, 0.5, 11.24], [-0.02, 4.02, 11.25], [-12.83, 2.51, 12.07], [-12.05, 6.04, 12.07], [-14.85, 4.03, 13.14], [-15.57, 0.51, 13.14], [-13.83, 6.06, 13.94], [-11.05, 2.55, 13.87], [-13.82, 2.05, 14.21], [-16.57, 5.55, 14.27], [-12.82, 4.08, 14.88], [-12.08, 0.58, 14.87], [-14.78, 5.47, 16.08], [-15.51, 1.99, 16.08], [-13.73, 0.56, 16.85], [-11.09, 3.97, 16.57], [-13.79, 3.5, 17.05], [-16.48, 6.85, 17.03], [-12.71, 5.53, 17.69], [-11.76, 2.06, 17.9], [-4.6, 3.12, 30.79], [-5.53, 0.39, 30.79], [-3.06, 6.39, 30.76], [-6.06, 5.44, 30.76], [-4.42, 5.39, 29.75], [-3.41, 1.02, 29.75], [-5.53, 1.8, 28.89], [-6.59, 6.19, 28.89], [-5.37, 4.16, 27.68], [-4.38, 6.83, 27.69], [-6.81, 0.76, 27.64], [-3.97, 1.87, 27.64], [-6.55, 6.18, 26.37], [-5.57, 1.81, 26.37], [-3.42, 1.05, 25.64], [-4.41, 5.41, 25.64], [-4.6, 3.12, 24.36], [-5.57, 0.4, 24.36], [-3.18, 6.47, 24.36], [-5.99, 5.33, 24.36], [-4.41, 5.43, 23.12], [-3.42, 1.05, 23.11], [-5.56, 1.84, 22.36], [-6.56, 6.21, 22.38], [-5.32, 4.17, 21.16], [-4.37, 6.85, 21.07], [-6.78, 0.79, 21.16], [-3.96, 1.88, 21.13], [-6.44, 6.2, 19.96], [-5.48, 1.72, 19.85], [-3.25, 1.14, 19.03], [-4.32, 5.39, 18.96], [-7.92, 5.94, 30.79], [-8.84, 3.2, 30.79], [-6.37, 2.17, 30.76], [-9.38, 1.21, 30.76], [-7.74, 1.17, 29.75], [-6.72, 3.83, 29.75], [-8.85, 4.62, 28.89], [-9.91, 1.97, 28.89], [-8.69, 6.98, 27.68], [-7.7, 2.61, 27.69], [-10.12, 3.58, 27.64], [-7.29, 4.68, 27.64], [-9.87, 1.96, 26.37], [-8.89, 4.63, 26.37], [-6.74, 3.86, 25.64], [-7.72, 1.19, 25.64], [-7.92, 5.93, 24.36], [-8.89, 3.22, 24.36], [-6.5, 2.25, 24.36], [-9.31, 1.1, 24.36], [-7.76, 1.21, 23.11], [-6.76, 3.86, 23.11], [-8.89, 4.68, 22.32], [-9.93, 2.0, 22.26], [-8.71, 0.03, 21.1], [-7.69, 2.63, 21.06], [-10.13, 3.65, 21.05], [-7.26, 4.69, 21.12], [-9.86, 2.11, 19.74], [-8.82, 4.71, 19.82], [-6.45, 3.78, 19.28], [-7.66, 1.03, 19.21], [-14.55, 4.53, 30.79], [-15.48, 1.8, 30.79], [-13.01, 0.76, 30.76], [-16.01, 6.84, 30.76], [-14.37, 6.8, 29.75], [-13.36, 2.42, 29.75], [-15.49, 3.21, 28.89], [-16.54, 0.56, 28.89], [-15.32, 5.57, 27.68], [-14.33, 1.2, 27.69], [-0.17, 2.17, 27.64], [-13.92, 3.28, 27.64], [-16.5, 0.55, 26.37], [-15.52, 3.22, 26.37], [-13.37, 2.46, 25.64], [-14.36, 6.82, 25.64], [-14.56, 4.52, 24.36], [-15.53, 1.81, 24.36], [-13.13, 0.84, 24.36], [-15.94, 6.74, 24.36], [-14.36, 6.81, 23.1], [-13.33, 2.44, 23.05], [-15.5, 3.26, 22.32], [-16.5, 0.65, 22.33], [-15.36, 5.68, 21.11], [-14.31, 1.12, 21.04], [-0.25, 2.32, 21.08], [-13.95, 3.19, 21.06], [-16.58, 0.78, 19.71], [-15.58, 3.35, 19.84], [-13.91, 2.09, 19.12], [-14.54, 6.63, 19.07], [-11.24, 1.71, 30.79], [-12.16, 6.02, 30.79], [-9.69, 4.99, 30.76], [-12.7, 4.03, 30.76], [-11.06, 3.98, 29.75], [-10.04, 6.65, 29.75], [-12.17, 0.39, 28.89], [-13.22, 4.79, 28.89], [-12.01, 2.75, 27.68], [-11.02, 5.43, 27.69], [-13.44, 6.39, 27.64], [-10.6, 0.46, 27.64], [-13.18, 4.77, 26.37], [-12.2, 0.4, 26.37], [-10.06, 6.68, 25.64], [-11.04, 4.01, 25.64], [-11.24, 1.71, 24.36], [-12.21, 6.03, 24.36], [-9.82, 5.07, 24.36], [-12.63, 3.92, 24.36], [-11.06, 4.0, 23.05], [-10.06, 6.69, 23.09], [-12.19, 0.41, 22.26], [-13.2, 4.75, 22.29], [-12.02, 2.69, 20.82], [-11.07, 5.49, 20.99], [-13.36, 6.31, 20.96], [-10.67, 0.57, 20.93], [-13.3, 4.64, 19.77], [-12.16, 0.25, 19.55], [-9.7, 6.8, 19.1], [-10.88, 4.17, 19.03], [-1.28, 0.31, 30.79], [-2.21, 4.61, 30.79], [-16.33, 3.58, 30.76], [-2.74, 2.62, 30.76], [-1.1, 2.58, 29.75], [-0.09, 5.24, 29.75], [-2.22, 6.02, 28.89], [-3.27, 3.38, 28.89], [-2.06, 1.35, 27.68], [-1.07, 4.02, 27.69], [-3.49, 4.99, 27.64], [-0.65, 6.09, 27.64], [-3.23, 3.36, 26.37], [-2.25, 6.03, 26.37], [-0.1, 5.27, 25.64], [-1.09, 2.6, 25.64], [-1.29, 0.3, 24.36], [-2.26, 4.62, 24.36], [-16.45, 3.66, 24.36], [-2.67, 2.51, 24.36], [-1.09, 2.6, 23.12], [-0.08, 5.31, 23.12], [-2.23, 6.15, 22.42], [-3.24, 3.35, 22.4], [-2.05, 1.33, 21.02], [-1.14, 4.2, 21.24], [-3.45, 4.99, 21.18], [-0.69, 6.32, 21.06], [-3.43, 3.42, 19.85], [-2.3, 6.05, 19.93], [-0.04, 5.43, 19.23], [-1.28, 3.17, 19.32]], "relaxed_positions_A": [[-9.27, 1.01, 7.61], [-10.08, 4.54, 7.61], [-8.27, 3.06, 8.24], [-5.55, 6.58, 8.24], [-8.37, 6.02, 8.46], [-10.98, 2.5, 8.45], [-7.25, 1.03, 9.11], [-6.58, 4.55, 9.12], [-9.33, 2.49, 10.26], [-10.03, 6.01, 10.26], [-8.3, 4.5, 11.06], [-5.53, 0.98, 11.06], [-8.28, 0.5, 11.24], [-11.08, 4.02, 11.25], [-7.3, 2.51, 12.07], [-6.52, 6.04, 12.07], [-9.28, 3.95, 13.12], [-10.01, 0.42, 13.1], [-8.26, 5.96, 13.96], [-5.53, 2.4, 13.91], [-8.29, 1.91, 14.11], [-11.03, 5.54, 14.15], [-7.32, 3.94, 14.98], [-6.48, 0.39, 14.97], [-9.29, 5.41, 16.04], [-9.97, 1.96, 15.92], [-8.28, 0.5, 16.67], [-5.66, 4.11, 16.73], [-8.45, 3.52, 17.38], [-11.0, 6.93, 16.88], [-7.45, 5.64, 17.87], [-6.53, 2.13, 17.52], [-3.74, 1.01, 7.61], [-4.55, 4.54, 7.61], [-2.74, 3.06, 8.24], [-0.02, 6.58, 8.24], [-2.84, 6.02, 8.46], [-5.45, 2.5, 8.45], [-1.72, 1.03, 9.11], [-1.05, 4.55, 9.12], [-3.8, 2.49, 10.26], [-4.5, 6.01, 10.26], [-2.77, 4.5, 11.06], [-16.59, 0.98, 11.06], [-2.75, 0.5, 11.24], [-5.55, 4.02, 11.25], [-1.78, 2.51, 12.07], [-0.99, 6.04, 12.07], [-3.78, 3.91, 13.12], [-4.51, 0.39, 13.12], [-2.74, 5.98, 13.91], [-16.6, 2.49, 13.99], [-2.78, 1.97, 14.25], [-5.51, 5.4, 14.1], [-1.72, 4.0, 14.96], [-1.02, 0.47, 14.92], [-3.85, 5.41, 15.98], [-4.55, 1.91, 16.03], [-2.78, 0.29, 16.86], [-0.02, 3.88, 16.91], [-2.82, 3.24, 17.0], [-5.56, 0.06, 17.3], [-1.86, 5.28, 17.71], [-0.95, 1.73, 17.61], [-14.8, 1.01, 7.61], [-15.61, 4.54, 7.61], [-13.8, 3.06, 8.24], [-11.08, 6.58, 8.24], [-13.9, 6.02, 8.46], [-16.51, 2.5, 8.45], [-12.78, 1.03, 9.11], [-12.11, 4.55, 9.12], [-14.85, 2.49, 10.26], [-15.56, 6.01, 10.26], [-13.83, 4.5, 11.06], [-11.06, 0.98, 11.06], [-13.81, 0.5, 11.24], [-0.02, 4.02, 11.25], [-12.83, 2.51, 12.07], [-12.05, 6.04, 12.07], [-14.86, 3.98, 13.12], [-15.59, 0.47, 13.13], [-13.81, 6.03, 13.91], [-11.08, 2.5, 13.85], [-13.84, 2.01, 14.23], [-16.56, 5.49, 14.23], [-12.82, 4.05, 14.84], [-12.09, 0.53, 14.86], [-14.76, 5.44, 16.07], [-15.52, 1.91, 16.08], [-13.72, 0.52, 16.87], [-11.09, 3.94, 16.55], [-13.78, 3.44, 17.02], [-16.51, 6.79, 16.99], [-12.69, 5.5, 17.7], [-11.76, 2.0, 17.85], [-4.61, 3.15, 30.76], [-5.53, 0.42, 30.76], [-3.06, 6.42, 30.73], [-6.07, 5.47, 30.73], [-4.43, 5.42, 29.72], [-3.41, 1.05, 29.73], [-5.54, 1.83, 28.86], [-6.59, 6.22, 28.86], [-5.38, 4.19, 27.65], [-4.39, 6.87, 27.66], [-6.81, 0.79, 27.62], [-3.98, 1.9, 27.61], [-6.56, 6.21, 26.34], [-5.57, 1.84, 26.34], [-3.43, 1.08, 25.62], [-4.41, 5.45, 25.61], [-4.61, 3.15, 24.33], [-5.58, 0.43, 24.33], [-3.19, 6.51, 24.33], [-6.0, 5.36, 24.33], [-4.42, 5.48, 23.07], [-3.39, 1.09, 23.06], [-5.56, 1.83, 22.35], [-6.6, 6.23, 22.38], [-5.32, 4.18, 21.15], [-4.38, 6.89, 21.08], [-6.82, 0.79, 21.14], [-4.0, 1.96, 21.09], [-6.45, 6.21, 19.93], [-5.54, 1.75, 19.82], [-3.36, 1.31, 19.08], [-4.4, 5.47, 18.87], [-7.92, 5.97, 30.76], [-8.85, 3.23, 30.76], [-6.38, 2.2, 30.73], [-9.39, 1.24, 30.73], [-7.74, 1.2, 29.72], [-6.73, 3.86, 29.73], [-8.86, 4.65, 28.86], [-9.91, 2.0, 28.86], [-8.7, 7.01, 27.65], [-7.71, 2.64, 27.66], [-10.13, 3.61, 27.62], [-7.29, 4.72, 27.61], [-9.87, 1.99, 26.34], [-8.89, 4.66, 26.34], [-6.74, 3.9, 25.62], [-7.73, 1.22, 25.61], [-7.93, 5.96, 24.33], [-8.9, 3.25, 24.33], [-6.5, 2.28, 24.33], [-9.31, 1.14, 24.33], [-7.78, 1.27, 23.06], [-6.73, 3.88, 23.07], [-8.88, 4.65, 22.31], [-10.0, 2.02, 22.28], [-8.73, -0.02, 21.09], [-7.72, 2.62, 21.04], [-10.15, 3.66, 21.04], [-7.26, 4.71, 21.09], [-9.89, 2.09, 19.73], [-8.83, 4.68, 19.79], [-6.41, 3.8, 19.23], [-7.72, 0.98, 19.16], [-14.56, 4.56, 30.76], [-15.48, 1.83, 30.76], [-13.01, 0.79, 30.73], [-16.02, 6.87, 30.73], [-14.38, 6.83, 29.72], [-13.37, 2.46, 29.73], [-15.49, 3.24, 28.86], [-16.55, 0.59, 28.86], [-15.33, 5.6, 27.65], [-14.34, 1.24, 27.66], [-0.18, 2.2, 27.62], [-13.93, 3.31, 27.61], [-16.51, 0.58, 26.34], [-15.53, 3.25, 26.34], [-13.38, 2.49, 25.62], [-14.36, 6.85, 25.61], [-14.56, 4.56, 24.33], [-15.53, 1.84, 24.33], [-13.14, 0.87, 24.33], [-15.95, 6.77, 24.33], [-14.38, 6.85, 23.07], [-13.3, 2.45, 23.02], [-15.52, 3.23, 22.32], [-16.55, 0.68, 22.31], [-15.38, 5.66, 21.13], [-14.32, 1.13, 21.06], [-0.32, 2.33, 21.08], [-13.94, 3.2, 21.08], [-16.53, 0.77, 19.71], [-15.61, 3.3, 19.88], [-13.92, 2.11, 19.09], [-14.54, 6.65, 19.06], [-11.24, 1.75, 30.76], [-12.17, 6.05, 30.76], [-9.7, 5.02, 30.73], [-12.7, 4.06, 30.73], [-11.06, 4.02, 29.72], [-10.05, 6.68, 29.73], [-12.17, 0.43, 28.86], [-13.23, 4.82, 28.86], [-12.01, 2.78, 27.65], [-11.02, 5.46, 27.66], [-13.45, 6.42, 27.62], [-10.61, 0.49, 27.61], [-13.19, 4.8, 26.34], [-12.21, 0.43, 26.34], [-10.06, 6.71, 25.62], [-11.05, 4.04, 25.61], [-11.24, 1.74, 24.33], [-12.21, 6.06, 24.33], [-9.82, 5.1, 24.33], [-12.63, 3.95, 24.33], [-11.08, 4.06, 23.01], [-10.03, 6.69, 23.04], [-12.18, 0.4, 22.26], [-13.25, 4.77, 22.3], [-12.03, 2.69, 20.8], [-11.09, 5.48, 20.97], [-13.35, 6.33, 20.96], [-10.66, 0.55, 20.93], [-13.37, 4.67, 19.75], [-12.17, 0.28, 19.55], [-9.73, 6.77, 19.05], [-10.86, 4.11, 18.99], [-1.29, 0.34, 30.76], [-2.21, 4.64, 30.76], [-16.33, 3.61, 30.73], [-2.75, 2.65, 30.73], [-1.11, 2.61, 29.72], [-0.1, 5.27, 29.73], [-2.22, 6.06, 28.86], [-3.28, 3.41, 28.86], [-2.06, 1.38, 27.65], [-1.07, 4.05, 27.66], [-3.5, 5.02, 27.62], [-0.66, 6.12, 27.61], [-3.24, 3.4, 26.34], [-2.26, 6.06, 26.34], [-0.11, 5.3, 25.62], [-1.09, 2.63, 25.61], [-1.29, 0.33, 24.33], [-2.26, 4.66, 24.33], [-16.46, 3.69, 24.33], [-2.68, 2.54, 24.33], [-1.12, 2.67, 23.08], [-0.07, 5.32, 23.07], [-2.21, 6.16, 22.39], [-3.3, 3.41, 22.37], [-2.11, 1.35, 20.97], [-1.22, 4.21, 21.2], [-3.42, 5.06, 21.13], [-0.7, 6.32, 21.01], [-3.47, 3.54, 19.74], [-2.31, 6.12, 19.84], [0.06, 5.38, 19.21], [-1.26, 3.18, 19.26]], "largest_force_eV_per_A": 0.043}, "run_times": ["structure search with the learned potential PET-MAD and D3 (256 atoms): 685 s on 16 vCPUs (AMD EPYC).", "r²SCAN+rVV10 relaxation of a slab in our DFT code, 5 runs (96 to 256 atoms): 193 to 3,241 s each on 16 vCPUs (Intel Xeon).", "r²SCAN+rVV10 single point of a slab in our DFT code, 2 runs (256 atoms): 494 to 523 s each on 60 vCPUs (Intel Xeon).", "r²SCAN+rVV10 single point of a slab in our DFT code, 3 runs (96 to 160 atoms): 160 to 545 s each on 16 vCPUs (Intel Xeon)."]}